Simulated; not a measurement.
{"defect": "interstitial Hf", "place": "0.8 Å into the amorphous SiO₂ from interface 2, monoclinic HfO₂(001) over amorphous SiO₂", "stack": "monoclinic HfO₂(001) on amorphous SiO₂", "series": ["interstitial Hf in a stack of monoclinic HfO₂(001) on amorphous SiO₂, by its depth at interface 2, monoclinic HfO₂(001) over amorphous SiO₂"], "model": "The clean cell has 267 atoms and is 11.5 × 11.6 Å in the plane. It repeats 13 Å of monoclinic HfO₂ and 14 Å of amorphous SiO₂, with no vacuum. The periodic stack has 13 Å of monoclinic HfO₂(001), at its own lattice, and 14 Å of amorphous SiO₂, with two abrupt interfaces and no hydrogen. The glass was melted and quenched between the crystal's faces, with springs to keep the crystal whole, on the learned potential NEP89, and then annealed on the learned potential PET-MAD, while a restraint kept the layers from polarising along the normal. This one was chosen from 8 that r²SCAN relaxed, by their energies, gaps, built-in fields and odd coordinations. r²SCAN aged it by keeping whichever of 377 local disturbances lowered it, and relaxed its atoms and its period. It is one model of many possible local structures.", "method": "Plane-wave PAW DFT in our DFT code, with waves that fade out about a cutoff of 510 eV and end at 561, the one k-point (¼, ¼, ¼) and 0.01 eV of Gaussian smearing. The meta-GGA r²SCAN and the screened hybrid HSE06 each relaxed all the atoms, at a fixed lattice. The learned potential PET-MAD, which knows no charge, relaxed 98 starts near this site and proposed 31 forms. Rough neutral single points, and then the relaxed states' orbitals, suggested which charges could be stable with the Fermi level between about -0.6 and 6.9 eV on HSE06's scale below. No charge past ±4 was tried, nor past ±2 in a cell that differs from the clean one only by an O atom or an added H. r²SCAN relaxed the likeliest forms, and some that were built by rule, with the charge +4, +3, +2, +1, 0, −1 or −2. In each charge that it held, it also relaxed any new form among the lowest two that another learned potential found from those forms and 32 or more distortions. That search had two rounds, whose starts and forms are counted together, repeats included. The second had more and other distortions, and handed up to twice as many forms to r²SCAN. HSE06 relaxed the lowest of them and further starts, with the charge +4, +3, +2, +1, 0, −1 or −2. Each charge's lowest state was then solved again, in every functional, with a free spin and a search for lower electronic states. A charge counts only if it stays at the defect. Its periodic images are removed by this study's own solution of Komsa and Pasquarello's model, with a Gaussian charge and a fitted dipole between layers of calculated permittivity, lined up at the far atoms. As a check, HSE06 relaxed each state again in a cell of twice the area, without that search. A layer's band edges are calculated apart, in the same functional on a k-mesh, and lined up by the potential at its inner atoms. They are the bulk material's, and lack a thin layer's confinement, though a monolayer's are those of the lone sheet. A crystal's have r²SCAN's shift from spin–orbit coupling, which nothing else has, and a glass's lie in the tails of its bands. No energy has vibrations or temperature.", "known_errors": "Against 10 measured levels of dangling bonds at Si and SiC under SiO₂, HSE06 was 0.58 eV off on average (28% of the gap). That failed our check, as it did no better between like cases than predicting no change. On Si its +1/0 levels were on average 0.31 eV too low (28%), and its 0/−1 levels 0.13 eV too high (12%). On SiC those of a C adatom over a second-layer C, which may not be the measured centre, were 2.01 eV too high (62%). Against 46 measured levels of main-group defects in bulk crystals, placed in the middle of such stacks' channels, HSE06 gave a value for 43, and was 0.13 eV off on average (7% of the gap). That missed our marks, but beat predicting no change between like cases. Against 24 measured levels of transition metals placed likewise, HSE06 was 0.18 eV off on average (13% of the gap). That passed our check. Against 9 measured levels in insulators, which are less surely assigned, HSE06 gave a value for 7, and was 0.54 eV off on average (8% of the insulator's calculated gap), mostly too low. That missed our marks, but beat predicting no change between like cases. Against 36 measured valence offsets at insulators, HSE06 was 0.73 eV off on average (36% of their size), mostly too low. That missed our marks, but beat predicting no change between like cases. HSE06's isotropic hyperfine couplings were a median of 22% from 9 measured ones. That missed our marks, but beat predicting no change between like cases. This stack's HSE06 barrier for holes from monoclinic HfO₂ into amorphous SiO₂, as a mean over its interfaces, is 0.44 eV (43%) under the median of 2 laboratories' measurements. A 4×4 k-mesh moved r²SCAN's formation energies of seven defects by up to 0.03 eV (about 1%) in a stack on Si that is 12 Å wide, and a Si vacancy's by 0.18 eV (about 5%) in one of 11 Å. The search for forms had one round unless the method says two, and it can miss a lower one, above all in a glass. After one round, a harder search put some charge over 0.1 eV lower in r²SCAN in 18 of 70 random defects, by 0.55 eV on average (19% of those formation energies) and up to 1.3. After two, a third round did so in 8 of 50 others, by 0.47 eV on average (23% of those formation energies) and up to 1.0. A state with fewer than two unpaired electrons had our DFT code's light search for lower electronic states, and its standard one lowered none of 180 such states. In 139 defects, VASP's r²SCAN levels on the same structures differed by 0.02 eV on average (0.8% of the first layer's HSE06 gap).", "notes": ["In HSE06 these atoms have left their sites in the clean stack, by up to 3.1 Å: in charge +4, O143; in charge +2 and 0, O230; in charge −2, O208. The energies and levels of such a charge include that rearrangement.", "In charge +4 and +1 the atoms ended in different forms in HSE06 and r²SCAN, so part of their difference is one of structure.", "In HSE06's charge −2 the added atom has pushed one of the stack's own over 2 Å away. The place given is the added atom's, and the trap may lie several Å from it.", "A cell of twice the area moves HSE06's energy of charge 0 by +0.17 eV and −1 by +0.17 eV, so the values aren't converged to better than that.", "In a cell of twice the area, charge +4 and +1 relaxed to other bonds, which is part of its change there.", "The defect may have further levels in its own layer's wider gap, since a charge whose orbital lies in the bands of monoclinic HfO₂ can't be kept on it here.", "At a level outside the gap of monoclinic HfO₂, one of the two charges would in time give its carrier to those bands. It stays at the defect here, since this thin cell's gap is wider or its own atoms hold it."], "conventions": "Edges, levels and orbitals count from each functional's own valence edge of monoclinic HfO₂, where that layer comes nearest to the defect. A formation energy has the Fermi level there, and exchanges atoms with hcp Hf. A solid element has its r²SCAN structure, a dense k-mesh, and no spin unless it's Cr, Mn, Fe, Co or Ni. A hybrid's energy for a metal is a doubtful zero, as the program often warned there of an unstable state, and its search lowered Co and Ni by 0.1 to 0.3 eV an atom. Atoms keep their numbers in the clean stack. The near atoms' places count from the defect's centre, with z across the layers. Each is at its periodic image nearest that, so a bond may cross the cell's edge. An IAO charge is an atom's charge in our DFT code's intrinsic atomic orbitals. A distortion includes any shift of whole layers against each other, which so small a cell can exaggerate.", "band_edges_eV": {"HSE06": {"monoclinic HfO₂": {"valence": 0.0, "conduction": 5.68}, "amorphous SiO₂": {"valence": -0.61, "conduction": 6.86}}, "HISS": {"monoclinic HfO₂": {"valence": 0.0, "conduction": 6.51}, "amorphous SiO₂": {"valence": -0.67, "conduction": 7.87}}, "TASK": {"monoclinic HfO₂": {"valence": 0.0, "conduction": 5.51}, "amorphous SiO₂": {"valence": -0.54, "conduction": 7.95}}, "r²SCAN": {"monoclinic HfO₂": {"valence": 0.0, "conduction": 4.58}, "amorphous SiO₂": {"valence": -0.5, "conduction": 5.86}}, "G₀W₀ from HSE06, in the bulk crystal, on HSE06's scale, with no like correction to the defect's levels": {"known_error": "G₀W₀'s edges aren't shown to be better than the hybrids'. It has no vertex terms or vibrations, its gap of Si is 1.41 eV, or 26% over the 1.12 measured at room temperature, and a start from r²SCAN made seven crystals' gaps 6 to 15% narrower.", "monoclinic HfO₂": {"valence": -0.84, "conduction": 5.76}}}, "lowest held charges as the Fermi level rises through the gap of monoclinic HfO₂": {"HSE06": ["+4", "+2", "0", "−2"], "HISS": ["+4", "+2", "0", "−2"], "TASK": ["+4", "+2", "0", "−1", "−2"], "r²SCAN": ["+4", "+2", "0"]}, "charge_transition_levels": [{"charges": "+4/+3", "eV": {"HSE06": 3.74, "HISS": 4.35, "TASK": 3.1, "r²SCAN": 2.92}, "against monoclinic HfO₂": {"in the gap": ["HSE06", "HISS", "TASK", "r²SCAN"]}, "in_HSE06": {"both_charges_can_be_the_lowest": false, "mass_weighted_distortion_angstrom_root_u": 17.9, "note": "The two charges differ in their bonds, so the distortion and any relaxation energy include that rebonding, which may have a barrier.", "from the edges of monoclinic HfO₂, eV": {"over_valence": 3.74, "under_conduction": 1.94}, "from the edges of amorphous SiO₂, eV": {"over_valence": 4.35, "under_conduction": 3.12}, "at the fixed atoms of charge +3": {"vertical_level_eV": 1.46, "relaxation_energy_eV": 2.28}, "eV in a cell of twice the area": 3.6}}, {"charges": "+4/+2", "eV": {"HSE06": 3.03, "HISS": 3.67, "TASK": 2.64, "r²SCAN": 2.25}, "against monoclinic HfO₂": {"in the gap": ["HSE06", "HISS", "TASK", "r²SCAN"]}, "in_HSE06": {"both_charges_can_be_the_lowest": true, "mass_weighted_distortion_angstrom_root_u": 18.8, "note": "The two charges differ in their bonds, so the distortion and any relaxation energy include that rebonding, which may have a barrier.", "from the edges of monoclinic HfO₂, eV": {"over_valence": 3.03, "under_conduction": 2.65}, "from the edges of amorphous SiO₂, eV": {"over_valence": 3.64, "under_conduction": 3.83}, "eV in a cell of twice the area": 3.03}}, {"charges": "+3/+2", "eV": {"HSE06": 2.31, "HISS": 2.98, "TASK": 2.19, "r²SCAN": 1.57}, "against monoclinic HfO₂": {"in the gap": ["HSE06", "HISS", "TASK", "r²SCAN"]}, "in_HSE06": {"both_charges_can_be_the_lowest": false, "mass_weighted_distortion_angstrom_root_u": 13.7, "note": "The two charges differ in their bonds, so the distortion and any relaxation energy include that rebonding, which may have a barrier.", "from the edges of monoclinic HfO₂, eV": {"over_valence": 2.31, "under_conduction": 3.37}, "from the edges of amorphous SiO₂, eV": {"over_valence": 2.92, "under_conduction": 4.55}, "at the fixed atoms of charge +3": {"vertical_level_eV": 4.6, "relaxation_energy_eV": 2.29}, "eV in a cell of twice the area": 2.47}}, {"charges": "+2/+1", "eV": {"HSE06": 4.71, "HISS": 5.37, "TASK": 4.67, "r²SCAN": 3.86}, "against monoclinic HfO₂": {"in the gap": ["HSE06", "HISS", "TASK", "r²SCAN"]}, "in_HSE06": {"both_charges_can_be_the_lowest": false, "mass_weighted_distortion_angstrom_root_u": 15.1, "note": "The two charges differ in their bonds, so the distortion and any relaxation energy include that rebonding, which may have a barrier.", "from the edges of monoclinic HfO₂, eV": {"over_valence": 4.71, "under_conduction": 0.97}, "from the edges of amorphous SiO₂, eV": {"over_valence": 5.33, "under_conduction": 2.15}, "at the fixed atoms of charge +1": {"vertical_level_eV": 2.31, "relaxation_energy_eV": 2.4}, "eV in a cell of twice the area": 4.76}}, {"charges": "+2/0", "eV": {"HSE06": 4.42, "HISS": 5.06, "TASK": 4.44, "r²SCAN": 3.63}, "against monoclinic HfO₂": {"in the gap": ["HSE06", "HISS", "TASK", "r²SCAN"]}, "in_HSE06": {"both_charges_can_be_the_lowest": true, "mass_weighted_distortion_angstrom_root_u": 20.7, "note": "The two charges differ in their bonds, so the distortion and any relaxation energy include that rebonding, which may have a barrier.", "from the edges of monoclinic HfO₂, eV": {"over_valence": 4.42, "under_conduction": 1.26}, "from the edges of amorphous SiO₂, eV": {"over_valence": 5.03, "under_conduction": 2.44}, "eV in a cell of twice the area": 4.46}}, {"charges": "+1/0", "eV": {"HSE06": 4.13, "HISS": 4.74, "TASK": 4.21, "r²SCAN": 3.39}, "against monoclinic HfO₂": {"in the gap": ["HSE06", "HISS", "TASK", "r²SCAN"]}, "in_HSE06": {"both_charges_can_be_the_lowest": false, "mass_weighted_distortion_angstrom_root_u": 19.2, "note": "The two charges differ in their bonds, so the distortion and any relaxation energy include that rebonding, which may have a barrier.", "from the edges of monoclinic HfO₂, eV": {"over_valence": 4.13, "under_conduction": 1.55}, "from the edges of amorphous SiO₂, eV": {"over_valence": 4.74, "under_conduction": 2.73}, "at the fixed atoms of charge +1": {"vertical_level_eV": 5.33, "relaxation_energy_eV": 1.2}, "at the fixed atoms of charge 0": {"vertical_level_eV": 2.69, "relaxation_energy_eV": 1.44}, "eV in a cell of twice the area": 4.16}}, {"charges": "0/−1", "eV": {"HSE06": 5.72, "HISS": 6.54, "TASK": 4.91, "r²SCAN": 4.97}, "against monoclinic HfO₂": {"over the conduction edge": ["HSE06", "HISS", "r²SCAN"], "in the gap": ["TASK"]}, "in_HSE06": {"both_charges_can_be_the_lowest": false, "mass_weighted_distortion_angstrom_root_u": 21.8, "note": "The two charges differ in their bonds, so the distortion and any relaxation energy include that rebonding, which may have a barrier.", "from the edges of monoclinic HfO₂, eV": {"over_valence": 5.72, "under_conduction": -0.03}, "from the edges of amorphous SiO₂, eV": {"over_valence": 6.33, "under_conduction": 1.14}, "at the fixed atoms of charge −1": {"vertical_level_eV": 4.43, "relaxation_energy_eV": 1.28}, "eV in a cell of twice the area": 5.72}}, {"charges": "0/−2", "eV": {"HSE06": 5.51, "HISS": 6.32, "TASK": 4.95, "r²SCAN": 4.74}, "against monoclinic HfO₂": {"in the gap": ["HSE06", "HISS", "TASK"], "over the conduction edge": ["r²SCAN"]}, "in_HSE06": {"both_charges_can_be_the_lowest": true, "mass_weighted_distortion_angstrom_root_u": 23.5, "note": "The two charges differ in their bonds, so the distortion and any relaxation energy include that rebonding, which may have a barrier.", "from the edges of monoclinic HfO₂, eV": {"over_valence": 5.51, "under_conduction": 0.18}, "from the edges of amorphous SiO₂, eV": {"over_valence": 6.12, "under_conduction": 1.35}, "eV in a cell of twice the area": 5.42}}, {"charges": "−1/−2", "eV": {"HSE06": 5.3, "HISS": 6.11, "TASK": 5.0, "r²SCAN": 4.51}, "against monoclinic HfO₂": {"in the gap": ["HSE06", "HISS", "TASK", "r²SCAN"]}, "in_HSE06": {"both_charges_can_be_the_lowest": false, "mass_weighted_distortion_angstrom_root_u": 13.4, "note": "The two charges differ in their bonds, so the distortion and any relaxation energy include that rebonding, which may have a barrier.", "from the edges of monoclinic HfO₂, eV": {"over_valence": 5.3, "under_conduction": 0.38}, "from the edges of amorphous SiO₂, eV": {"over_valence": 5.91, "under_conduction": 1.56}, "at the fixed atoms of charge −2": {"vertical_level_eV": 4.08, "relaxation_energy_eV": 1.22}, "eV in a cell of twice the area": 5.11}}], "U = E(q+1) + E(q−1) − 2E(q), in eV, by q": {"+3": {"HSE06": -1.43, "HISS": -1.37, "TASK": -0.91, "r²SCAN": -1.34}, "+2": {"HSE06": 2.4, "HISS": 2.39, "TASK": 2.48, "r²SCAN": 2.29}, "+1": {"HSE06": -0.59, "HISS": -0.63, "TASK": -0.46, "r²SCAN": -0.48}, "0": {"HSE06": 1.59, "HISS": 1.8, "TASK": 0.7, "r²SCAN": 1.58}, "−1": {"HSE06": -0.42, "HISS": -0.43, "TASK": 0.09, "r²SCAN": -0.46}}, "charge_states": [{"charge": "+4", "formation_energy_eV": {"HSE06": -14.92, "HISS": -17.62, "r²SCAN": -12.02}, "in_HSE06": {"net_spin_moment_mu_B": 0, "atoms": [{"atom": "Hf268", "bonds_angstrom": {"O143": 1.974, "O131": 2.047, "O126": 2.13, "O203": 2.13, "O134": 2.245, "O234": 2.281, "O208": 2.299}, "iao_charge": 1.6}, {"atom": "Hf3", "bonds_angstrom": {"O204": 1.949, "O125": 1.949, "O207": 1.994, "O243": 2.227, "O113": 2.333, "O107": 2.475}, "iao_charge": 1.62, "iao_charge_in_the_clean_stack": 1.65}, {"atom": "O234", "bonds_angstrom": {"Si164": 1.64, "Hf8": 2.115, "Hf268": 2.281}, "bond_angles_degrees": [96.4, 96.6, 130.8], "iao_charge": -0.87, "iao_charge_in_the_clean_stack": -0.87}, {"atom": "Hf8", "bonds_angstrom": {"O95": 2.01, "O113": 2.032, "O126": 2.046, "O234": 2.115, "O102": 2.119, "O212": 2.206}, "iao_charge": 1.54, "iao_charge_in_the_clean_stack": 1.6}, {"atom": "O143", "bonds_angstrom": {"Hf268": 1.974, "Hf2": 2.014, "Hf7": 2.308}, "bond_angles_degrees": [102.0, 103.7, 141.4], "iao_charge": -0.74, "iao_charge_in_the_clean_stack": -0.7}, {"atom": "Hf14", "bonds_angstrom": {"O87": 1.997, "O71": 2.017, "O95": 2.059, "O101": 2.102, "O65": 2.132, "O112": 2.22}, "iao_charge": 1.54, "iao_charge_in_the_clean_stack": 1.56}, {"atom": "O126", "bonds_angstrom": {"Hf8": 2.046, "Hf268": 2.13, "Hf4": 2.132}, "bond_angles_degrees": [90.6, 103.7, 165.7], "iao_charge": -0.78, "iao_charge_in_the_clean_stack": -0.79}], "new_bonds_angstrom": {"Hf2–O96": 2.2, "Hf7–O143": 2.31, "O126–Hf268": 2.13, "O131–Hf268": 2.05, "O134–Hf268": 2.25, "O139–Si180": 2.0, "O143–Hf268": 1.97, "O203–Hf268": 2.13, "O208–Hf268": 2.3, "O234–Hf268": 2.28}, "broken_bonds_angstrom": {"Hf3–O234": 3.87, "Hf8–O143": 3.69, "Hf14–O126": 3.26}, "largest_move_of_a_host_atom_angstrom": {"within 5 Å": 1.78, "beyond": 0.46}, "included_correction_for_periodic_images_eV": 1.03, "near_atoms_angstrom": {"Hf268": [-0.52, -0.96, 0.3], "O131": [-0.71, 0.84, 1.27], "O208": [0.18, -0.43, -1.82], "O143": [1.2, -0.81, 1.25], "O203": [-2.41, -0.14, -0.26], "Si182": [1.66, 0.36, -2.05], "O230": [2.61, -0.09, -0.84], "Hf7": [0.96, 1.19, 2.38], "O148": [1.26, 1.88, -1.72], "O126": [-1.77, -1.41, 1.97], "O134": [-1.63, -2.24, -1.17], "O258": [2.13, 2.23, 0.85], "O234": [-0.28, -3.21, 0.59], "Hf4": [-2.68, 0.51, 1.84], "Si188": [-2.76, -1.06, -1.51], "Si173": [1.41, 2.97, -0.52], "Si156": [-0.75, -0.59, -3.27], "O207": [0.05, 3.62, 0.01], "O132": [-2.29, -0.35, -2.87], "Si164": [-0.83, -3.64, -0.89], "Hf2": [2.46, -1.86, 2.41], "O125": [0.13, 3.03, 2.74], "Hf8": [-1.2, -3.31, 2.5], "O102": [0.46, -2.5, 3.53], "Hf3": [-0.23, 4.64, 1.7], "O212": [-2.96, -4.14, 1.46], "O101": [-4.0, -0.28, 3.52], "O243": [-2.31, 4.9, 0.96], "O87": [-1.61, -1.17, 5.29], "O204": [1.57, 5.36, 1.47], "O95": [-2.41, -3.55, 4.09], "O107": [-1.88, 4.4, 3.52], "O113": [-0.48, -5.09, 3.15], "Hf14": [-3.4, -1.87, 4.75], "O112": [-5.0, -2.65, 3.43], "O65": [-3.85, -0.41, 6.24], "O71": [-4.64, -2.87, 6.0]}}, "change of HSE06's formation energy in a cell of twice the area, eV": 0.07, "higher_forms_without_the_electronic_search": {"r²SCAN": [{"eV_higher": 0.29, "net_spin_moment_mu_B": 0, "new_bonds_angstrom": {"Hf2–O96": 2.57, "O131–Hf268": 1.99, "O143–Hf268": 1.91, "O203–Hf268": 2.11, "O208–Hf268": 2.17, "O230–Hf268": 2.53, "O258–Hf268": 2.17}, "broken_bonds_angstrom": {"Hf1–O258": 3.87, "Hf8–O143": 3.08}}, {"eV_higher": 0.62, "net_spin_moment_mu_B": 0, "new_bonds_angstrom": {"O131–Hf268": 1.9, "O148–Hf268": 2.31, "O203–Hf268": 2.08, "O207–Hf268": 2.16, "O208–Hf268": 2.36, "O209–Hf268": 2.16}}]}}, {"charge": "+3", "formation_energy_eV": {"HSE06": -11.18, "HISS": -13.27, "r²SCAN": -9.11}, "in_HSE06": {"net_spin_moment_mu_B": 1, "atoms": [{"atom": "Hf268", "bonds_angstrom": {"O143": 1.929, "O131": 1.989, "O203": 2.129, "O208": 2.154, "O230": 2.434, "O134": 2.577}, "iao_charge": 1.4}], "new_bonds_angstrom": {"O131–Hf268": 1.99, "O134–Hf268": 2.58, "O143–Hf268": 1.93, "O203–Hf268": 2.13, "O208–Hf268": 2.15, "O230–Hf268": 2.43}, "largest_move_of_a_host_atom_angstrom": {"within 5 Å": 0.38, "beyond": 0.19}, "hirshfeld_spins": {"Hf268": 0.37, "Hf7": 0.2, "Hf2": 0.13}, "hyperfine_couplings_MHz": [{"atom": "Hf268", "isotope": "Hf-177", "isotropic": 108.4, "principal_values": [93.8, 102.3, 129.1]}, {"atom": "Hf7", "isotope": "Hf-177", "isotropic": 21.1, "principal_values": [12.7, 14.5, 36.3]}, {"atom": "O131", "isotope": "O-17", "isotropic": -12.5, "principal_values": [-28.1, -4.8, -4.5]}, {"atom": "O230", "isotope": "O-17", "isotropic": -19.7, "principal_values": [-25.2, -17.1, -16.9]}], "localised_orbitals": [{"eV": 2.0, "spin": "up", "filling": 1.0, "share_on_the_near_atoms": 0.81, "largest_shares": {"Hf268": 0.3, "Hf7": 0.15, "O131": 0.1, "Hf2": 0.08}}, {"eV": 4.12, "spin": "down", "filling": 0.0, "share_on_the_near_atoms": 0.78, "largest_shares": {"Hf268": 0.26, "Hf7": 0.16, "Hf2": 0.12, "O131": 0.07}}, {"eV": 4.54, "spin": "up", "filling": 0.0, "share_on_the_near_atoms": 0.85, "largest_shares": {"Hf268": 0.44, "O143": 0.07}}, {"eV": 4.75, "spin": "down", "filling": 0.0, "share_on_the_near_atoms": 0.83, "largest_shares": {"Hf268": 0.43}}], "included_correction_for_periodic_images_eV": 0.89, "near_atoms_angstrom": {"Hf268": [-0.07, -0.54, 0.12], "O131": [-0.64, 0.68, 1.58], "O208": [0.13, -0.41, -2.02], "O203": [-2.16, -0.23, -0.07], "O230": [2.2, -0.36, -0.75], "O143": [0.38, -2.15, 1.09], "Si182": [1.6, 0.37, -2.11], "O148": [1.21, 1.83, -1.6], "O134": [-1.55, -2.41, -0.85], "Hf7": [0.97, 1.47, 2.53], "Si188": [-2.66, -1.24, -1.23], "O258": [2.02, 2.4, 0.9], "Hf4": [-2.67, 0.38, 1.99], "Si173": [1.39, 3.07, -0.5], "Si156": [-0.91, -0.7, -3.33], "Hf2": [2.01, -1.95, 2.26], "O132": [-2.35, -0.56, -2.67]}}, "change of HSE06's formation energy in a cell of twice the area, eV": -0.07, "higher_forms_without_the_electronic_search": {"r²SCAN": [{"eV_higher": 0.06, "net_spin_moment_mu_B": 1, "new_bonds_angstrom": {"Hf2–O96": 2.38, "O131–Hf268": 1.98, "O134–Hf268": 2.27, "O143–Hf268": 1.91, "O203–Hf268": 2.17, "O208–Hf268": 2.19}, "broken_bonds_angstrom": {"Hf8–O143": 3.13}}, {"eV_higher": 0.22, "net_spin_moment_mu_B": 1, "new_bonds_angstrom": {"Hf2–O96": 2.37, "O126–Hf268": 2.25, "O131–Hf268": 2.03, "O134–Hf268": 2.18, "O139–Si180": 2.1, "O143–Hf268": 1.93, "O203–Hf268": 2.18, "O208–Hf268": 2.37}, "broken_bonds_angstrom": {"Hf8–O143": 3.38, "Hf14–O126": 2.96}}]}}, {"charge": "+2", "formation_energy_eV": {"HSE06": -8.86, "HISS": -10.28, "r²SCAN": -7.53}, "in_HSE06": {"net_spin_moment_mu_B": 0, "atoms": [{"atom": "Hf268", "bonds_angstrom": {"O143": 1.995, "O230": 2.005, "O131": 2.024, "O203": 2.125, "O208": 2.196, "O126": 2.299, "O134": 2.327}, "iao_charge": 1.52}, {"atom": "Hf14", "bonds_angstrom": {"O87": 2.015, "O71": 2.031, "O95": 2.039, "O101": 2.106, "O65": 2.216, "O112": 2.218}, "iao_charge": 1.57, "iao_charge_in_the_clean_stack": 1.56}, {"atom": "O126", "bonds_angstrom": {"Hf8": 2.057, "Hf4": 2.084, "Hf268": 2.299}, "bond_angles_degrees": [87.4, 97.5, 175.0], "iao_charge": -0.8, "iao_charge_in_the_clean_stack": -0.79}, {"atom": "Si172", "bonds_angstrom": {"O139": 1.605, "O229": 1.636, "O193": 1.697, "Si182": 2.364}, "bond_angles_degrees": [100.4, 106.2, 107.2, 107.4, 108.7, 125.6], "iao_charge": 1.34, "iao_charge_in_the_clean_stack": 1.74}, {"atom": "O230", "bonds_angstrom": {"Hf268": 2.005, "Hf7": 2.136, "Hf2": 2.179}, "bond_angles_degrees": [99.0, 104.2, 105.7], "iao_charge": -0.78, "iao_charge_in_the_clean_stack": -0.92}, {"atom": "Si182", "bonds_angstrom": {"O148": 1.621, "O150": 1.622, "O208": 1.745, "Si172": 2.364}, "bond_angles_degrees": [96.0, 99.5, 105.2, 106.7, 123.0, 128.4], "iao_charge": 1.37, "iao_charge_in_the_clean_stack": 1.84}], "new_bonds_angstrom": {"Hf2–O230": 2.18, "Hf7–O230": 2.14, "O126–Hf268": 2.3, "O131–Hf268": 2.02, "O134–Hf268": 2.33, "O143–Hf268": 1.99, "Si172–Si182": 2.36, "O203–Hf268": 2.13, "O208–Hf268": 2.2, "O230–Hf268": 2.01}, "broken_bonds_angstrom": {"Hf14–O126": 3.02, "Si172–O230": 2.65, "Si182–O230": 2.75}, "largest_move_of_a_host_atom_angstrom": {"within 5 Å": 1.74, "beyond": 0.27}, "included_correction_for_periodic_images_eV": 0.37, "near_atoms_angstrom": {"Hf268": [-0.44, -0.79, 0.4], "O230": [1.37, -0.14, 0.97], "O208": [0.33, -0.55, -1.64], "O131": [-0.81, 0.85, 1.54], "O203": [-2.39, -0.17, -0.16], "Si182": [1.91, 0.17, -1.7], "O148": [1.42, 1.7, -1.5], "O143": [0.4, -2.47, 1.07], "Hf7": [0.96, 1.39, 2.4], "O134": [-1.59, -2.41, -0.8], "O126": [-1.89, -1.46, 2.06], "Si156": [-0.61, -0.68, -3.07], "Si188": [-2.7, -1.24, -1.32], "Si173": [1.43, 3.01, -0.51], "Hf4": [-2.75, 0.43, 1.94], "O258": [2.07, 2.51, 0.96], "O132": [-2.15, -0.55, -2.66], "Hf2": [2.01, -1.87, 2.13], "Si172": [3.74, -0.15, -0.23], "O150": [2.41, -0.41, -3.13], "O193": [3.73, -1.16, 1.14], "Hf8": [-1.17, -3.38, 2.28], "O139": [4.27, 1.3, 0.2], "O229": [4.92, -0.86, -1.11], "O101": [-4.1, -0.27, 3.51], "O87": [-1.64, -1.09, 5.25], "O95": [-2.39, -3.54, 3.99], "Hf14": [-3.39, -1.89, 4.65], "O112": [-5.02, -2.65, 3.36], "O65": [-3.88, -0.39, 6.2], "O71": [-4.64, -2.83, 5.94]}}, "change of HSE06's formation energy in a cell of twice the area, eV": 0.09, "higher_forms_without_the_electronic_search": {"HSE06": [{"eV_higher": 0.03, "net_spin_moment_mu_B": 0, "new_bonds_angstrom": {"Hf2–O230": 2.23, "Hf7–O230": 2.17, "O131–Hf268": 2.0, "O134–Hf268": 2.37, "O143–Hf268": 1.94, "Si172–Si182": 2.36, "O203–Hf268": 2.11, "O208–Hf268": 2.12, "O230–Hf268": 1.98}, "broken_bonds_angstrom": {"Si172–O230": 2.56, "Si182–O230": 2.76}}], "r²SCAN": [{"eV_higher": 0.51, "net_spin_moment_mu_B": 0, "new_bonds_angstrom": {"Hf2–O230": 2.24, "O131–Hf268": 2.02, "O134–Hf268": 2.21, "O139–Si180": 1.88, "O143–Hf268": 1.99, "Si172–Si182": 2.27, "O203–Hf268": 2.11, "O208–Hf268": 1.97, "O230–Hf268": 2.04}, "broken_bonds_angstrom": {"Si172–O230": 2.7, "Si182–O208": 2.43}}, {"eV_higher": 0.94, "net_spin_moment_mu_B": 0, "new_bonds_angstrom": {"Hf2–O230": 2.25, "O131–Hf268": 2.07, "O143–Hf268": 2.06, "O148–Hf268": 2.34, "O203–Hf268": 2.17, "O208–Hf268": 1.92, "O230–Hf268": 2.05}, "broken_bonds_angstrom": {"Si182–O208": 2.98, "Si182–O230": 3.67}}, {"eV_higher": 1.09, "net_spin_moment_mu_B": 0, "new_bonds_angstrom": {"O131–Hf268": 2.01, "O143–Hf268": 1.93, "O203–Hf268": 2.2, "O208–Hf268": 2.2, "O230–Hf268": 2.39}}, {"eV_higher": 1.18, "net_spin_moment_mu_B": 0, "new_bonds_angstrom": {"O126–Hf268": 2.21, "O131–Hf268": 2.03, "O134–Hf268": 2.4, "O143–Hf268": 1.99, "O203–Hf268": 2.19, "O208–Hf268": 2.28}, "broken_bonds_angstrom": {"Hf14–O126": 3.19}}]}}, {"charge": "+1", "formation_energy_eV": {"HSE06": -4.15, "HISS": -4.91, "r²SCAN": -3.67}, "in_HSE06": {"net_spin_moment_mu_B": 1, "atoms": [{"atom": "Hf268", "bonds_angstrom": {"O143": 1.991, "O131": 2.039, "O208": 2.11, "O230": 2.123, "O203": 2.126, "O148": 2.423, "O134": 2.554}, "iao_charge": 1.38}, {"atom": "Hf7", "bonds_angstrom": {"O131": 2.037, "O99": 2.044, "O125": 2.05, "O258": 2.147, "O119": 2.154, "O103": 2.194}, "iao_charge": 1.4, "iao_charge_in_the_clean_stack": 1.5}, {"atom": "Si172", "bonds_angstrom": {"O229": 1.634, "O139": 1.653, "O193": 1.718, "Si182": 2.339}, "bond_angles_degrees": [102.3, 105.1, 105.3, 107.1, 107.1, 127.3], "iao_charge": 1.25, "iao_charge_in_the_clean_stack": 1.74}, {"atom": "O230", "bonds_angstrom": {"Si182": 1.694, "Hf268": 2.123, "Hf2": 2.17}, "bond_angles_degrees": [91.3, 92.1, 142.4], "iao_charge": -0.83, "iao_charge_in_the_clean_stack": -0.92}], "new_bonds_angstrom": {"Hf2–O230": 2.17, "O131–Hf268": 2.04, "O134–Hf268": 2.55, "O139–Si180": 1.88, "O143–Hf268": 1.99, "O148–Hf268": 2.42, "Si172–Si182": 2.34, "O203–Hf268": 2.13, "O208–Hf268": 2.11, "O230–Hf268": 2.12}, "broken_bonds_angstrom": {"Si172–O230": 2.71}, "largest_move_of_a_host_atom_angstrom": {"within 5 Å": 1.03, "beyond": 0.59}, "hirshfeld_spins": {"Hf268": 0.28, "Hf7": 0.26, "Hf2": 0.15, "O131": 0.05}, "hyperfine_couplings_MHz": [{"atom": "Hf268", "isotope": "Hf-177", "isotropic": 65.4, "principal_values": [53.7, 61.8, 80.9]}, {"atom": "Hf7", "isotope": "Hf-177", "isotropic": 41.0, "principal_values": [29.2, 32.7, 61.0]}, {"atom": "O131", "isotope": "O-17", "isotropic": -9.6, "principal_values": [-23.5, -2.9, -2.5]}, {"atom": "O119", "isotope": "O-17", "isotropic": -8.5, "principal_values": [-17.2, -4.2, -4.0]}], "localised_orbitals": [{"eV": 0.6, "spin": "up", "filling": 1.0, "share_on_the_near_atoms": 0.44, "largest_shares": {"Si172": 0.28, "Si182": 0.18, "O230": 0.14, "O148": 0.07}}, {"eV": 0.61, "spin": "down", "filling": 1.0, "share_on_the_near_atoms": 0.44, "largest_shares": {"Si172": 0.28, "Si182": 0.18, "O230": 0.14, "O148": 0.07}}, {"eV": 2.84, "spin": "up", "filling": 1.0, "share_on_the_near_atoms": 0.81, "largest_shares": {"Hf268": 0.23, "Hf7": 0.2, "Hf2": 0.11, "O131": 0.09}}, {"eV": 4.91, "spin": "down", "filling": 0.0, "share_on_the_near_atoms": 0.8, "largest_shares": {"Hf268": 0.23, "Hf7": 0.19, "Hf2": 0.13, "O131": 0.07}}], "included_correction_for_periodic_images_eV": 0.13, "near_atoms_angstrom": {"Hf268": [-0.19, -0.44, 0.07], "O131": [-0.75, 0.82, 1.57], "O148": [1.16, 1.29, -0.95], "O208": [0.22, -0.53, -2.0], "O230": [1.72, -1.29, -0.33], "O203": [-2.3, -0.3, -0.07], "O143": [0.04, -1.97, 1.32], "Si182": [2.04, -0.11, -1.5], "O134": [-1.48, -2.45, -0.85], "Hf7": [0.95, 1.42, 2.52], "Si173": [1.45, 2.81, -0.33], "Si188": [-2.64, -1.35, -1.26], "Hf2": [2.03, -1.76, 1.77], "Hf4": [-2.74, 0.42, 1.95], "O258": [2.23, 2.34, 1.06], "Si156": [-0.78, -0.75, -3.25], "O132": [-2.29, -0.66, -2.68], "O119": [1.87, -0.38, 3.28], "Si172": [4.05, 0.08, -0.32], "O193": [3.83, -0.84, 1.11], "O125": [0.04, 3.24, 2.75], "O99": [-0.04, 1.05, 4.28], "O103": [2.68, 2.21, 3.62], "O139": [4.79, 1.48, 0.17], "O229": [5.17, -0.79, -1.13]}}, "change of HSE06's formation energy in a cell of twice the area, eV": 0.13, "higher_forms_without_the_electronic_search": {"HSE06": [{"eV_higher": 0.04, "net_spin_moment_mu_B": 1, "new_bonds_angstrom": {"Hf2–O230": 2.15, "Hf7–O230": 2.13, "O131–Hf268": 2.01, "O143–Hf268": 2.17, "O148–Hf268": 2.03, "Si172–Si182": 2.42, "O203–Hf268": 2.15, "O208–Hf268": 2.17, "O230–Hf268": 1.99}, "broken_bonds_angstrom": {"O148–Si182": 2.76, "Si172–O230": 2.42, "Si182–O230": 3.25}}], "r²SCAN": [{"eV_higher": 0.08, "net_spin_moment_mu_B": 1, "new_bonds_angstrom": {"Hf2–O230": 2.17, "O131–Hf268": 2.04, "O134–Hf268": 2.53, "O139–Si180": 1.89, "O143–Hf268": 1.99, "O148–Hf268": 2.42, "Si172–Si182": 2.34, "O203–Hf268": 2.13, "O208–Hf268": 2.11, "O230–Hf268": 2.13}, "broken_bonds_angstrom": {"Si172–O230": 2.71}}, {"eV_higher": 0.13, "net_spin_moment_mu_B": 1, "new_bonds_angstrom": {"Hf2–O230": 2.14, "Hf7–O230": 2.06, "O131–Hf268": 2.06, "O134–Hf268": 2.48, "O143–Hf268": 1.97, "Si172–Si182": 2.37, "O203–Hf268": 2.19, "O208–Hf268": 2.13, "O230–Hf268": 2.03}, "broken_bonds_angstrom": {"Si172–O230": 2.59, "Si182–O230": 2.77}}, {"eV_higher": 0.24, "net_spin_moment_mu_B": 1, "new_bonds_angstrom": {"Hf2–O230": 2.2, "Hf7–O230": 2.16, "O126–Hf268": 2.32, "O131–Hf268": 2.04, "O134–Hf268": 2.38, "O143–Hf268": 2.01, "Si172–Si182": 2.34, "O203–Hf268": 2.16, "O208–Hf268": 2.26, "O230–Hf268": 2.04}, "broken_bonds_angstrom": {"Hf14–O126": 2.9, "Si172–O230": 2.51, "Si182–O230": 2.56}}, {"eV_higher": 0.95, "net_spin_moment_mu_B": 1, "new_bonds_angstrom": {"O131–Hf268": 2.03, "O143–Hf268": 1.99, "O203–Hf268": 2.26, "O208–Hf268": 2.23, "O230–Hf268": 2.43}}]}}, {"charge": "0", "formation_energy_eV": {"HSE06": -0.02, "HISS": -0.17, "r²SCAN": -0.28}, "in_HSE06": {"net_spin_moment_mu_B": 0, "atoms": [{"atom": "Hf268", "bonds_angstrom": {"O230": 1.991, "O148": 1.994, "O131": 2.072, "O208": 2.08, "O203": 2.177, "O143": 2.211}, "iao_charge": 1.58}, {"atom": "O148", "bonds_angstrom": {"Si173": 1.612, "Hf268": 1.994}, "bond_angles_degrees": [140.2], "iao_charge": -0.84, "iao_charge_in_the_clean_stack": -0.91}, {"atom": "Si182", "bonds_angstrom": {"O150": 1.679, "O208": 2.007, "Si172": 2.49}, "bond_angles_degrees": [89.6, 98.6, 103.3], "iao_charge": 0.51, "iao_charge_in_the_clean_stack": 1.84}, {"atom": "Si172", "bonds_angstrom": {"O139": 1.642, "O229": 1.673, "O193": 1.772, "Si182": 2.49}, "bond_angles_degrees": [94.1, 96.6, 102.5, 104.3, 108.8, 141.9], "iao_charge": 1.19, "iao_charge_in_the_clean_stack": 1.74}, {"atom": "O230", "bonds_angstrom": {"Hf268": 1.991, "Hf7": 2.072, "Hf2": 2.128}, "bond_angles_degrees": [101.5, 106.4, 108.0], "iao_charge": -0.73, "iao_charge_in_the_clean_stack": -0.92}], "new_bonds_angstrom": {"Hf2–O230": 2.13, "Hf7–O230": 2.07, "O131–Hf268": 2.07, "O143–Hf268": 2.21, "O148–Hf268": 1.99, "Si172–Si182": 2.49, "O203–Hf268": 2.18, "O208–Hf268": 2.08, "O230–Hf268": 1.99}, "broken_bonds_angstrom": {"O148–Si182": 2.91, "Si172–O230": 2.46, "Si182–O230": 3.57}, "largest_move_of_a_host_atom_angstrom": {"within 5 Å": 1.84, "beyond": 0.9}, "localised_orbitals": [{"eV": 3.44, "spin": "both", "filling": 1.0, "share_on_the_near_atoms": 0.6, "largest_shares": {"Si182": 0.5, "Si172": 0.19, "O150": 0.08}}], "included_correction_for_periodic_images_eV": 0.0, "near_atoms_angstrom": {"Hf268": [0.0, 0.0, 0.0], "O230": [1.62, 0.17, 1.14], "O148": [0.54, 1.77, -0.75], "O131": [-0.75, 0.83, 1.74], "O208": [0.55, -0.62, -1.91], "O203": [-2.16, -0.24, -0.03], "O143": [0.17, -1.92, 1.09], "Si188": [-2.56, -1.25, -1.24], "O134": [-1.62, -2.52, -0.91], "Hf7": [0.99, 1.54, 2.56], "Si156": [-0.51, -0.8, -3.14], "Hf2": [1.88, -1.71, 2.11], "O132": [-2.01, -0.54, -2.59], "Si182": [2.35, 0.16, -2.35], "Hf4": [-2.7, 0.45, 1.97], "Si173": [1.19, 3.17, -0.28], "O258": [2.0, 2.77, 1.14], "Si172": [3.63, -0.13, -0.24], "O193": [3.73, -1.16, 1.21], "O150": [2.77, -1.29, -3.1], "O139": [4.15, 1.34, 0.27], "O229": [4.99, -0.75, -1.0]}}, "change of HSE06's formation energy in a cell of twice the area, eV": 0.17, "higher_forms_without_the_electronic_search": {"HSE06": [{"eV_higher": 0.05, "net_spin_moment_mu_B": 0, "new_bonds_angstrom": {"Hf2–O230": 2.13, "O131–Hf268": 2.05, "O134–Hf268": 2.74, "O139–Si180": 1.87, "O143–Hf268": 1.99, "O148–Hf268": 2.43, "Si172–Si182": 2.34, "O203–Hf268": 2.17, "O208–Hf268": 2.15, "O230–Hf268": 2.15}, "broken_bonds_angstrom": {"Hf2–O102": 2.85, "Si172–O230": 2.69}}], "r²SCAN": [{"eV_higher": 0.14, "net_spin_moment_mu_B": 0, "new_bonds_angstrom": {"Hf2–O230": 2.13, "O131–Hf268": 2.05, "O134–Hf268": 2.71, "O139–Si180": 1.88, "O143–Hf268": 1.99, "O148–Hf268": 2.43, "Si172–Si182": 2.34, "O203–Hf268": 2.18, "O208–Hf268": 2.16, "O230–Hf268": 2.15}, "broken_bonds_angstrom": {"Hf2–O102": 2.88, "Si172–O230": 2.7}}, {"eV_higher": 0.21, "net_spin_moment_mu_B": 0, "new_bonds_angstrom": {"Hf2–O230": 2.08, "Hf7–O230": 2.03, "O131–Hf268": 2.11, "O134–Hf268": 2.46, "O139–Si180": 1.92, "O143–Hf268": 2.05, "Si172–Si182": 2.32, "Si182–Hf268": 2.65, "O203–Hf268": 2.28, "O208–Hf268": 2.0, "O230–Hf268": 2.08}, "broken_bonds_angstrom": {"Si172–O230": 2.82, "Si182–O208": 2.58, "Si182–O230": 2.6}}, {"eV_higher": 0.27, "net_spin_moment_mu_B": 0, "new_bonds_angstrom": {"Hf2–O230": 2.1, "O131–Hf268": 2.01, "O143–Hf268": 2.14, "O148–Hf268": 1.99, "Si172–Si182": 2.3, "O203–Hf268": 2.19, "O208–Hf268": 2.16}, "broken_bonds_angstrom": {"O148–Si182": 3.46, "Si172–O230": 2.86}}, {"eV_higher": 0.89, "net_spin_moment_mu_B": 0, "new_bonds_angstrom": {"Hf2–O230": 2.22, "Hf7–O230": 2.47, "O126–Hf268": 2.33, "O131–Hf268": 2.04, "O134–Hf268": 2.36, "O139–Si180": 1.89, "O143–Hf268": 2.03, "Si172–Si182": 2.34, "O203–Hf268": 2.17, "O208–Hf268": 2.2, "O230–Hf268": 2.06}, "broken_bonds_angstrom": {"Si172–O230": 2.64}}, {"eV_higher": 1.99, "net_spin_moment_mu_B": 0, "new_bonds_angstrom": {"O131–Hf268": 2.03, "O143–Hf268": 2.06, "Si173–Hf268": 3.25, "O203–Hf268": 2.24, "O208–Hf268": 2.23, "O230–Hf268": 2.46}}, {"eV_higher": 2.33, "net_spin_moment_mu_B": 0, "new_bonds_angstrom": {"O131–Hf268": 2.01, "O134–Hf268": 2.48, "O139–Si180": 1.98, "O143–Hf268": 1.96, "O203–Hf268": 2.27, "O208–Hf268": 2.3}}]}}, {"charge": "−1", "formation_energy_eV": {"HSE06": 5.7, "HISS": 6.37, "r²SCAN": 4.69}, "in_HSE06": {"net_spin_moment_mu_B": 1, "atoms": [{"atom": "Hf268", "bonds_angstrom": {"O143": 2.019, "O131": 2.039, "O208": 2.123, "O230": 2.151, "O203": 2.215, "O134": 2.644}, "iao_charge": 1.02}, {"atom": "Hf2", "bonds_angstrom": {"O143": 2.084, "O119": 2.11, "O193": 2.118, "O230": 2.119, "O123": 2.195}, "iao_charge": 1.34, "iao_charge_in_the_clean_stack": 1.58}, {"atom": "O102", "bonds_angstrom": {"Hf12": 2.046, "Hf18": 2.071, "Hf8": 2.171}, "bond_angles_degrees": [104.7, 111.2, 141.1], "iao_charge": -0.77, "iao_charge_in_the_clean_stack": -0.77}, {"atom": "Si172", "bonds_angstrom": {"O229": 1.643, "O139": 1.666, "O193": 1.714, "Si182": 2.335}, "bond_angles_degrees": [101.6, 104.7, 105.1, 107.0, 111.2, 124.8], "iao_charge": 1.21, "iao_charge_in_the_clean_stack": 1.74}, {"atom": "O230", "bonds_angstrom": {"Si182": 1.727, "Hf2": 2.119, "Hf268": 2.151}, "bond_angles_degrees": [83.7, 92.8, 135.6], "iao_charge": -0.81, "iao_charge_in_the_clean_stack": -0.92}], "new_bonds_angstrom": {"Hf2–O230": 2.12, "O131–Hf268": 2.04, "O134–Hf268": 2.64, "O139–Si180": 1.86, "O143–Hf268": 2.02, "Si172–Si182": 2.33, "O203–Hf268": 2.21, "O208–Hf268": 2.12, "O230–Hf268": 2.15}, "broken_bonds_angstrom": {"Hf2–O102": 2.93, "Si172–O230": 2.72}, "largest_move_of_a_host_atom_angstrom": {"within 5 Å": 1.04, "beyond": 0.6}, "hirshfeld_spins": {"Hf268": 0.4, "Hf7": 0.12, "Hf2": 0.12}, "hyperfine_couplings_MHz": [{"atom": "Hf268", "isotope": "Hf-177", "isotropic": 96.5, "principal_values": [81.0, 97.5, 110.9]}, {"atom": "O148", "isotope": "O-17", "isotropic": -19.7, "principal_values": [-33.7, -12.8, -12.7]}, {"atom": "Hf7", "isotope": "Hf-177", "isotropic": 18.3, "principal_values": [9.9, 18.5, 26.4]}, {"atom": "Hf2", "isotope": "Hf-177", "isotropic": -17.6, "principal_values": [-22.4, -15.7, -14.8]}], "localised_orbitals": [{"eV": 1.71, "spin": "down", "filling": 1.0, "share_on_the_near_atoms": 0.47, "largest_shares": {"Si172": 0.3, "O230": 0.16, "Si182": 0.16, "O148": 0.11}}, {"eV": 3.75, "spin": "up", "filling": 1.0, "share_on_the_near_atoms": 0.84, "largest_shares": {"Hf268": 0.23, "Hf7": 0.23, "Hf2": 0.18, "O230": 0.06}}, {"eV": 4.03, "spin": "down", "filling": 1.0, "share_on_the_near_atoms": 0.83, "largest_shares": {"Hf7": 0.24, "Hf268": 0.21, "Hf2": 0.21, "O119": 0.06}}, {"eV": 4.97, "spin": "up", "filling": 1.0, "share_on_the_near_atoms": 0.85, "largest_shares": {"Hf268": 0.34, "Hf2": 0.12, "Hf7": 0.1, "O143": 0.06}}], "included_correction_for_periodic_images_eV": 0.02, "near_atoms_angstrom": {"Hf268": [-0.17, -0.57, 0.26], "O208": [0.16, -0.25, -1.81], "O131": [-0.84, 0.71, 1.69], "O230": [1.74, -1.34, -0.39], "O203": [-2.36, -0.41, 0.0], "Si182": [2.0, -0.01, -1.45], "O143": [0.08, -2.31, 1.26], "O148": [1.6, 1.63, -1.5], "Hf7": [0.99, 1.28, 2.37], "O134": [-1.5, -2.53, -0.91], "Hf2": [2.03, -1.7, 1.68], "Si188": [-2.62, -1.38, -1.24], "Si156": [-0.72, -0.62, -3.1], "Si173": [1.52, 2.88, -0.49], "O258": [2.25, 2.38, 0.95], "Hf4": [-2.78, 0.36, 1.95], "O132": [-2.26, -0.62, -2.63], "O119": [1.96, -0.4, 3.34], "Si172": [4.04, 0.1, -0.33], "O193": [3.87, -0.84, 1.1], "Hf8": [-1.25, -3.35, 2.34], "O102": [0.14, -2.5, 3.77], "O139": [4.79, 1.5, 0.16], "O123": [2.29, -3.68, 2.6], "Hf18": [0.39, -0.83, 4.98], "O229": [5.21, -0.74, -1.13], "Hf12": [1.21, -4.09, 4.47]}}, "change of HSE06's formation energy in a cell of twice the area, eV": 0.17, "higher_forms_without_the_electronic_search": {"HSE06": [{"eV_higher": 0.13, "net_spin_moment_mu_B": 1, "new_bonds_angstrom": {"Hf2–O230": 2.31, "Hf7–O208": 2.15, "O131–Hf268": 2.16, "O134–Hf268": 2.59, "O139–Si180": 1.86, "O143–Hf268": 2.1, "Si156–Hf268": 2.87, "Si172–Si182": 2.25, "Si173–O208": 1.76, "O203–Hf268": 2.14, "O208–Hf268": 1.99, "O230–Hf268": 2.07}, "broken_bonds_angstrom": {"Hf2–O102": 2.83, "Si156–O208": 3.74, "Si172–O230": 2.82, "Si182–O208": 3.1}}], "r²SCAN": [{"eV_higher": 0.11, "net_spin_moment_mu_B": 1, "new_bonds_angstrom": {"Hf2–O230": 2.32, "Hf7–O208": 2.15, "O131–Hf268": 2.18, "O134–Hf268": 2.58, "O139–Si180": 1.87, "O143–Hf268": 2.1, "Si156–Hf268": 2.87, "Si172–Si182": 2.25, "Si173–O208": 1.77, "O203–Hf268": 2.15, "O208–Hf268": 1.99, "O230–Hf268": 2.07}, "broken_bonds_angstrom": {"Hf2–O102": 2.85, "Si156–O208": 3.73, "Si172–O230": 2.82, "Si182–O208": 3.11}}, {"eV_higher": 0.23, "net_spin_moment_mu_B": 1, "new_bonds_angstrom": {"O131–Hf268": 2.1, "O143–Hf268": 2.11, "O148–Hf268": 2.01, "O203–Hf268": 2.29, "O208–Hf268": 2.17, "O230–Hf268": 2.29}, "broken_bonds_angstrom": {"O148–Si182": 2.79}}, {"eV_higher": 1.9, "net_spin_moment_mu_B": 1, "new_bonds_angstrom": {"O131–Hf268": 2.07, "O143–Hf268": 2.05, "Si173–Hf268": 3.22, "O203–Hf268": 2.32, "O208–Hf268": 2.24, "O230–Hf268": 2.5}}]}}, {"charge": "−2", "formation_energy_eV": {"HSE06": 10.99, "HISS": 12.47, "r²SCAN": 9.2}, "in_HSE06": {"net_spin_moment_mu_B": 0, "atoms": [{"atom": "Hf268", "bonds_angstrom": {"O208": 1.987, "O143": 2.109, "O230": 2.11, "O131": 2.177, "O203": 2.184, "O134": 2.669, "Si156": 2.887}, "iao_charge": 1.11}, {"atom": "Hf2", "bonds_angstrom": {"O143": 2.028, "O119": 2.096, "O193": 2.127, "O230": 2.224, "O123": 2.242}, "iao_charge": 1.35, "iao_charge_in_the_clean_stack": 1.58}, {"atom": "O102", "bonds_angstrom": {"Hf12": 2.059, "Hf18": 2.07, "Hf8": 2.123}, "bond_angles_degrees": [104.3, 111.7, 141.9], "iao_charge": -0.77, "iao_charge_in_the_clean_stack": -0.77}, {"atom": "Si156", "bonds_angstrom": {"O222": 1.668, "O132": 1.687, "O198": 1.687, "Hf268": 2.887}, "bond_angles_degrees": [95.6, 97.2, 101.0, 108.5, 111.6, 136.4], "iao_charge": 1.07, "iao_charge_in_the_clean_stack": 1.82}, {"atom": "O208", "bonds_angstrom": {"Si173": 1.744, "Hf268": 1.987, "Hf7": 2.169}, "bond_angles_degrees": [92.1, 104.0, 138.5], "iao_charge": -0.76, "iao_charge_in_the_clean_stack": -0.93}, {"atom": "Si172", "bonds_angstrom": {"O229": 1.629, "O139": 1.635, "O193": 1.692, "Si182": 2.257}, "bond_angles_degrees": [104.4, 104.9, 107.6, 108.7, 109.4, 120.6], "iao_charge": 1.27, "iao_charge_in_the_clean_stack": 1.74}, {"atom": "O230", "bonds_angstrom": {"Si182": 1.673, "Hf268": 2.11, "Hf2": 2.224}, "bond_angles_degrees": [84.9, 107.0, 133.2], "iao_charge": -0.82, "iao_charge_in_the_clean_stack": -0.92}, {"atom": "Si182", "bonds_angstrom": {"O148": 1.608, "O150": 1.62, "O230": 1.673, "Si172": 2.257}, "bond_angles_degrees": [90.9, 108.0, 109.5, 110.8, 114.2, 122.3], "iao_charge": 1.36, "iao_charge_in_the_clean_stack": 1.84}], "new_bonds_angstrom": {"Hf2–O230": 2.22, "Hf7–O208": 2.17, "O131–Hf268": 2.18, "O134–Hf268": 2.67, "O139–Si180": 1.85, "O143–Hf268": 2.11, "Si156–Hf268": 2.89, "Si172–Si182": 2.26, "Si173–O208": 1.74, "O203–Hf268": 2.18, "O208–Hf268": 1.99, "O230–Hf268": 2.11}, "broken_bonds_angstrom": {"Hf2–O102": 2.99, "Si156–O208": 3.7, "Si172–O230": 2.83, "Si182–O208": 3.13}, "largest_move_of_a_host_atom_angstrom": {"within 5 Å": 3.03, "beyond": 0.69}, "localised_orbitals": [{"eV": 1.28, "spin": "both", "filling": 1.0, "share_on_the_near_atoms": 0.51, "largest_shares": {"Si172": 0.2, "Si182": 0.16, "O148": 0.15, "O230": 0.1}}, {"eV": 2.76, "spin": "both", "filling": 1.0, "share_on_the_near_atoms": 0.85, "largest_shares": {"Si156": 0.42, "Hf268": 0.14, "O132": 0.11}}, {"eV": 4.58, "spin": "both", "filling": 1.0, "share_on_the_near_atoms": 0.83, "largest_shares": {"Hf2": 0.26, "Hf7": 0.18, "Hf268": 0.17, "O230": 0.05}}], "included_correction_for_periodic_images_eV": 0.2, "near_atoms_angstrom": {"Hf268": [-0.17, -0.43, 0.1], "O208": [0.27, 1.5, 0.23], "O230": [1.71, -1.16, -0.54], "O131": [-0.8, 0.27, 2.06], "O203": [-2.35, -0.44, 0.02], "O143": [0.12, -2.21, 1.2], "Hf7": [0.95, 1.3, 2.28], "Si182": [2.35, 0.0, -1.56], "O148": [1.74, 1.48, -1.68], "Si156": [-0.62, -0.51, -2.75], "Si173": [1.38, 2.64, -0.48], "Hf2": [2.03, -1.65, 1.6], "O134": [-1.46, -2.56, -0.87], "Si188": [-2.59, -1.42, -1.24], "Hf4": [-2.74, 0.3, 2.0], "O258": [2.35, 2.31, 0.94], "O132": [-2.29, -0.68, -2.65], "O119": [1.93, -0.41, 3.29], "O198": [-0.29, -2.04, -3.39], "O150": [2.53, -0.66, -3.03], "O222": [-0.26, 0.46, -4.05], "O193": [3.92, -0.86, 1.03], "Hf8": [-1.21, -3.3, 2.32], "Si172": [4.25, 0.07, -0.34], "O102": [0.11, -2.46, 3.75], "Hf18": [0.39, -0.78, 4.93], "O123": [2.29, -3.65, 2.59], "O139": [4.88, 1.5, 0.13], "O229": [5.39, -0.78, -1.14], "Hf12": [1.2, -4.07, 4.45]}}, "change of HSE06's formation energy in a cell of twice the area, eV": -0.01, "higher_forms_without_the_electronic_search": {"HSE06": [{"eV_higher": 0.13, "net_spin_moment_mu_B": 0, "new_bonds_angstrom": {"Hf2–O230": 1.99, "O131–Hf268": 2.14, "O139–Si180": 1.89, "O143–Hf268": 2.31, "O148–Hf268": 1.99, "Si172–Si182": 2.3, "Si182–Hf268": 2.6, "O203–Hf268": 2.3, "O208–Hf268": 2.03}, "broken_bonds_angstrom": {"O148–Si182": 3.15, "Si172–O230": 2.82, "Si182–O208": 2.76}}], "r²SCAN": [{"eV_higher": 0.15, "net_spin_moment_mu_B": 0, "new_bonds_angstrom": {"Hf2–O230": 2.0, "O131–Hf268": 2.15, "O139–Si180": 1.91, "O143–Hf268": 2.29, "O148–Hf268": 1.99, "Si172–Si182": 2.3, "Si182–Hf268": 2.6, "O203–Hf268": 2.3, "O208–Hf268": 2.04}, "broken_bonds_angstrom": {"O148–Si182": 3.16, "Si172–O230": 2.83, "Si182–O208": 2.75}}, {"eV_higher": 0.65, "net_spin_moment_mu_B": 0, "new_bonds_angstrom": {"Hf2–O230": 2.08, "O131–Hf268": 2.04, "O134–Hf268": 2.66, "O139–Si180": 1.86, "O143–Hf268": 2.04, "Si172–Si182": 2.32, "O203–Hf268": 2.26, "O208–Hf268": 2.12, "O230–Hf268": 2.18}, "broken_bonds_angstrom": {"Hf2–O102": 2.95, "Si172–O230": 2.76}}]}}], "to_add_to_HSE06's_formation_energies_eV": {"with Hf from monoclinic HfO₂ that is in equilibrium with the element O": 10.91}, "agreement_of_the_functionals": {"formation_energies_of_one_sign": "7 of 7"}, "run_times": ["r²SCAN relaxation in our DFT code (267 atoms): 128 s on 16 vCPUs (AMD EPYC).", "search of the defect's forms with the learned potential PET-MAD, 2 runs (268 atoms): 481 to 751 s each on 16 vCPUs (AMD EPYC).", "r²SCAN single point with a search for lower states in our DFT code (267 atoms): 174 s on 32 vCPUs (AMD EPYC).", "r²SCAN rough single points on the proposed forms in our DFT code, 8 runs (268 atoms): 274 to 361 s each on 16 vCPUs (AMD EPYC 9755, Intel Xeon 6975P-C).", "r²SCAN relaxation in our DFT code, 53 runs (267 to 268 atoms): 14 to 49 s each on one H100.", "relaxations with a learned potential, and not DFT, 13 runs (268 atoms): 13 to 26 s each on one shared H100.", "r²SCAN single point with a search for lower states in our DFT code, 10 runs (268 atoms): 19 to 42 s each on one H100.", "HSE06 relaxation in our DFT code (267 atoms): 445 s on 32 vCPUs (AMD EPYC).", "HSE06 single point with a search for lower states in our DFT code (267 atoms): 61 s on one H200.", "HSE06 relaxation in our DFT code, 22 runs (268 to 535 atoms): 22 to 209 s each on one H100.", "HSE06 single point with a search for lower states in our DFT code, 14 runs (268 atoms): 59 to 108 s each on one H100.", "HISS single point with a search for lower states in our DFT code, 7 runs (268 atoms): 81 to 118 s each on one H100.", "HISS single point with a search for lower states in our DFT code (267 atoms): 89 s on one H200.", "TASK single point with a search for lower states in our DFT code, 7 runs (268 atoms): 20 to 38 s each on one H100.", "TASK single point with a search for lower states in our DFT code (267 atoms): 20 s on one H200."]}